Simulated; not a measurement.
{"formula": "K3Pr3ZrS8", "space_group": "R-3m", "property": "refractive index and optical absorption", "method": {"name": "r²SCAN+rVV10 by independent particles, moved to HSE06's gap, without excitons, local fields, phonons or spin–orbit coupling", "program": "our DFT code", "known_error": "We have no test with 4f electrons held in the core, and in our tests on 54 other crystals with direct gaps over 1.2 eV, it missed the refractive index measured below the gap by 3% on average."}, "notes": ["The 4f electrons of Pr are held in the core, so every transition from or to them is missing, and the real crystal can absorb light below these onsets.", "The onsets share the error of HSE06's gap. In our tests on six semiconductors with 4f electrons in the core, HSE06's gap was narrower than the measured one, mostly an edge of absorption, by 0.35 eV on average and by up to 0.6.", "The remaining notes are on the crystal's structure and ground state.", "Pr is calculated as trivalent, with its 4f electrons held in the core, so their moment and levels are left out. Its PAW file is pslibrary's, regenerated with an added f projector that was set by agreement with VASP.", "The gap in r²SCAN+rVV10 is usually too narrow, but the 4f levels that are left out, above all Pr's and Tb's, can really lie inside a wide gap, and make the real one narrower still."], "structure": {"cell": {"a": 8.198, "c": 22.137}, "sites": [["K", "9d", 0.5, 0, 0.5], ["Pr", "9e", 0.5, 0, 0], ["Zr", "3a", 0, 0, 0], ["S", "6c", 0, 0, 0.2622], ["S", "18h", 0.1527, 0.8473, 0.066]], "relaxed_in": "r²SCAN+rVV10", "starting_structure": "a calculated one from the Alexandria database"}, "values": {"refractive_index_at_long_wavelengths": 2.23, "electronic_permittivity": 4.95, "refractive_index_at_589_nm": 2.37, "refractive_index_at_589_nm_by_polarisation": {"across c": 2.45, "along c": 2.21}, "birefringence_at_long_wavelengths": 0.178, "birefringence_at_589_nm": 0.236, "abbe_number": null, "onset_of_direct_absorption_at_1_per_μm_eV": 3.16, "onset_above_band_gap_eV": 0.45, "onset_of_direct_absorption_at_10_per_μm_eV": 3.44, "direct_absorption_at_589_nm_per_μm": 0, "efficiency_of_an_ideal_solar_cell_0.5_μm_thick_by_direct_absorption_percent": 3.6}, "ground_state": {"method": "r²SCAN+rVV10", "program": "our DFT code", "energy_above_hull_meV_per_atom": 30, "magnetic_order_without_4f_moments": "none"}, "notes_on_the_results": {"notes": ["Every transition is moved up by 0.57 eV, which makes the least direct gap 2.70 eV, as in HSE06. That is also its band gap.", "The transition across r²SCAN+rVV10's least direct gap, at Γ, is weak: its Kane energy 2|p|²/m is 0.03 eV, as a mean over polarisations (0.05 across c and 0.00 along c). That is summed over the 2 transitions within about 0.03 eV of the lowest. The first transition at that point whose mean Kane energy is 1 eV or more lies 0.52 eV higher.", "Direct absorption that is under 1 per μm, but can still matter in a thick piece, begins at the least direct gap of 2.70 eV.", "Some polarisation reaches 1 per μm at 3.13 eV, and at 3.33 eV all of them do, a spread of 0.20 eV. By axis, it is first reached at 3.13 eV across c and 3.33 eV along c.", "Up to 10 eV, the mean ε₂, smoothed by 0.1 eV, has peaks of 6.9 at 3.9 eV, 3.7 at 5.0 eV and 7.8 at 7.0 eV.", "The mean index rises by 0.1376 from 656 to 486 nm, for an Abbe number of 10.0, which doesn't count, since the crystal absorbs at or near those wavelengths.", "Sunlight (AM1.5G) offers 4.0 mA/cm² above the band gap of 2.70 eV, of which a film 500 nm thick on a mirror, with no reflection at its front, absorbs 1.6. With only the radiative loss of a perfect absorber with that gap, a film's efficiency would be 3.6%."]}, "run_times": {"this_property": ["Our DFT code, HSE06 single point with band energies (15 atoms, 25 k-points, bands at 3 k-points): 1.9 min on 16 vCPUs (Intel Xeon).", "Our DFT code, r²SCAN+rVV10 single point with independent-particle optics (15 atoms, 50 k-points, 156 bands, k·p interpolation between the k-points): 97 s on 4 vCPUs (Intel Xeon).", "Our DFT code, r²SCAN+rVV10 single point with independent-particle optics (15 atoms, 50 k-points, 1 k-point for the optics, 48 empty bands): 55 s on 4 vCPUs (Intel Xeon).", "Together these used 41 vCPU-minutes."]}}